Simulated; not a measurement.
{"step": "CH3C(CH)O* → CH2C(CH)O* + H*", "face": "RuAl(110)", "about": "Part of a network of reactions for the thermal atomic layer deposition of RuAl on itself. The slab was cut from the crystal at rev-vdW-DF2's lattice (a = 2.993 Å), and is 6.3 Å thick, with its lowest 50% of atoms held and Al and Ru outermost. In rev-vdW-DF2 its surface energy is 42% above that of the lowest face that was tried, (100), at chemical potentials midway between those of the film's equilibria with its two neighbouring solids. In rev-vdW-DF2's tests of this slab with Cl, CO and an adatom, a finer k-mesh than the energies' moved an energy of adsorption by up to 0.007 eV (0.4%), a wider cell (where the site was the same) by 0.01 eV (0.6%), and more held layers by 0.05 eV (2.7%), where the percentages are of those energies' mean size. The clean slab has no moment in rev-vdW-DF2, but r²SCAN+rVV10 has a magnetic state that is 1 meV an atom lower, which isn't used.", "method": "Plane-wave PAW DFT in our DFT code. rev-vdW-DF2 made the structures and vibrations, from starts that learned potentials proposed, and r²SCAN+rVV10, optB88-vdW and RPBE are single points on those structures. optB88-vdW is close kin to rev-vdW-DF2, so their agreement shows little, and RPBE has no dispersion, so it binds large fragments too weakly. A star marks what is adsorbed. Each fragment is alone in its cell on a clean face, where a film that grows is crowded and rough. Energies are electronic, with no zero-point energy unless they say so. The slab is Al32Ru32, with its lowest 32 atoms held, in a cell of 1.01 nm² by 25 Å, with a dipole correction. Its k-mesh is 2×2 shifted for structures and 3×3 for energies, which are extrapolated from a Gaussian smearing of 0.2 eV. Each energy had a search for lower electronic states. rev-vdW-DF2's also tested for a magnet, and the other methods have spin only where it found one. Wavenumbers are with the slab held still, so by the reduced mass the stretch of a bond to one of its atoms is too low, by up to about half where that atom is much the lighter. Reactants and products are each at their lowest found, and apart, from runs that aren't among those timed here. Atoms count as bonded within 1.22 times the sum of their covalent radii plus 0.1 Å, and hollows of different stacking aren't told apart.", "search": "The learned potential PET-MAD began 18 scans and 40 guesses with the bonds half made, and refined the lowest, which it also tried at 24 other places. Another learned potential climbed from 32 copies of the lowest tops. DFT tried 3 of the lowest paths, and a lower one may exist. Moves between sites and conformers are taken to be faster than the step. One calculator jumped between all these structures, which is the likely cause of any warning on its trajectory's energy.", "known_errors": ["Against 15 barriers of small molecules on Ru, Rh, Ir and NiAl, derived from measurements (three are those of functionals that match molecular beams, one of them RPBE), the mean absolute error was 0.41 eV (46% of the mean size) in rev-vdW-DF2, 0.50 (55%) in r²SCAN+rVV10, 0.35 (39%) in optB88-vdW and 0.16 (18%) in RPBE. On average rev-vdW-DF2 put the 7 from the gas 0.56 eV (77%) too low, the 5 splittings on the surface 0.29 eV (31%) too low and the 3 recombinations 0.28 eV (22%) too high. In rev-vdW-DF2, 29 differences between them of over 0.2 eV (0.87 on average) were 58% off, and 86% had the right sign. So rev-vdW-DF2 missed our pass mark (0.2 eV and 25%, with differences under 50% off and 85% right in sign). RPBE met it. Trends between faces are barely tested. No measured case had a halogen, a precursor or a large ligand, or was on Mo or a silicide.", "A random 162 steps were searched again on PET-MAD alone, about three times as hard and from another seed. In rev-vdW-DF2 its top was over 0.1 eV lower (about 14% of a typical barrier) in 24, and that much higher in 11. Only 10 of the lower ones were converged saddles that lead to the products, and those were at most 0.5 eV lower.", "As a test of the program alone, VASP made r²SCAN+rVV10 single points on the same structures for 1099 steps of smaller fragments without spin. Its barriers differed from our DFT code's by a mean 0.004 eV (0.6% of their mean size), and by at most 0.03."], "outcome": "The top is a saddle that was converged on DFT's forces, with a negative curvature along its mode. DFT relaxations from its two sides gave the structures before and after it. Those could stop at 0.05 eV/Å, so either may be a shelf and no true minimum.", "top_above_the_reactants_eV": {"rev-vdW-DF2": 0.67, "r²SCAN+rVV10": 0.65, "optB88-vdW": 0.75, "RPBE": 0.77, "range": "0.12 eV, 17% of their mean size (0.10 eV without RPBE)"}, "reaction_energy_eV": {"rev-vdW-DF2": -0.03, "r²SCAN+rVV10": -0.11, "optB88-vdW": 0.03, "RPBE": 0.09, "range": "0.20 eV, of values near zero (0.14 eV without RPBE)", "signs": "differ, but only by RPBE's"}, "rates": {"about": "By transition-state theory, at kT/h over the highest in free energy of the top and the two sides, with no tunnelling, diffusion or count of equivalent paths. Where two fragments meet, a constant is per site, and is to be multiplied by both coverages. The adsorbate's atoms vibrate harmonically on a rigid slab, with imaginary modes and those under 50 cm⁻¹ raised to that, which understates the entropy of what is loosely bound.", "°C": [200, 300, 400], "forward": {"rev-vdW-DF2_zero_point_change_to_the_top_eV": -0.15, "rev-vdW-DF2_prefactor_over_the_top_at_300_°C_per_s": "2.9e+12", "log10_rate_constant_per_s": {"rev-vdW-DF2": [6.9, 7.9, 8.6], "r²SCAN+rVV10": [7.1, 8.1, 8.8], "optB88-vdW": [6.1, 7.2, 8.1], "RPBE": [5.8, 7.0, 7.9], "range": [1.3, 1.1, 0.9], "range_without_RPBE": [1.0, 0.9, 0.7]}}, "backward": {"rev-vdW-DF2_zero_point_change_to_the_top_eV": -0.02, "rev-vdW-DF2_prefactor_over_the_top_at_300_°C_per_s": "7.2e+12", "log10_rate_constant_per_s": {"rev-vdW-DF2": [5.6, 6.9, 7.8], "r²SCAN+rVV10": [4.9, 6.3, 7.3], "optB88-vdW": [5.4, 6.7, 7.7], "RPBE": [5.7, 7.0, 7.9], "range": [0.8, 0.7, 0.6], "range_without_RPBE": [0.7, 0.6, 0.5]}}}, "in_rev-vdW-DF2": {"apart": {"CH3C(CH)O*": "C to 1 Al and 2 Ru; C to 1 Ru; O to 1 Al and 1 Ru", "CH2C(CH)O*": "C to 1 Al and 2 Ru; C to 1 Al and 1 Ru; C to 1 Ru; O to 1 Al", "H*": "H to 2 Ru"}, "along_the_path": {"before": {"eV_against_the_top_on_the_structures_mesh": -0.68, "parting_C4–H5_Å": 1.1, "bonded": "C to 1 Al and 2 Ru; C to 1 Ru; O to 1 Al and 1 Ru"}, "top": {"eV_against_the_top_on_the_structures_mesh": 0.0, "parting_C4–H5_Å": 1.44, "bonded": "C to 1 Al and 2 Ru; C to 1 Al and 1 Ru; C to 1 Ru; H to 1 Ru; O to 1 Al"}, "after": {"eV_against_the_top_on_the_structures_mesh": -0.36, "parting_C4–H5_Å": 2.33, "bonded": "C to 1 Al and 2 Ru; C to 1 Al and 1 Ru; C to 1 Ru; H to 1 Al and 2 Ru; O to 1 Al"}}, "at_the_top": {"bonds_to_the_slab_Å": {"C1–Ru(s)": [2.03, 2.24], "C1–Al(s)": [2.4], "C3–Ru(s)": [2.14], "C3–Al(s)": [2.51], "C4–Ru(s)": [2.33], "H5–Ru(s)": [1.76], "O8–Al(s)": [1.84]}, "own_bonds_Å": {"C1–H2": 1.1, "C1–C3": 1.46, "C3–C4": 1.45, "C4–H6": 1.09, "C4–H7": 1.09, "C3–O8": 1.34}, "bader_charge_e": -1.21, "bader_charges_e": {"C1": -0.49, "H2": 0.03, "C3": 0.55, "C4": -0.09, "H5": -0.04, "H6": 0.07, "H7": 0.06, "O8": -1.29}, "work_function_eV": {"clean": 4.91, "with_it": 4.55}, "d_band_centre_of_the_bonded_atoms_when_clean_eV": -0.83, "largest_move_of_a_slab_atom_Å": 0.32, "wavenumbers_cm-1": "770i 116 160 239 347 371 389 415 530 568 641 753 852 902 1019 1053 1099 1245 1282 1412 1559 2912 3001 3088", "structure_Å": "C1 0.00 0.00 1.54; H2 -0.74 0.44 2.24; C3 1.39 0.09 2.00; C4 1.84 1.37 2.52; H5 2.11 2.30 1.46; H6 2.85 1.37 2.94; H7 1.11 1.96 3.09; O8 2.24 -0.94 1.89; Al(s) -1.31 1.24 -0.04; Ru(s) 1.27 1.34 0.26; Ru(s) -0.47 -1.26 0.02; Al(s) 2.22 -1.31 0.09"}}, "run_times": ["a search for a fragment's poses with the learned potential PET-MAD (72 atoms): 344 s on 16 vCPUs (AMD EPYC).", "a search for a step's saddles with the learned potential PET-MAD (72 atoms): 683 s on 16 vCPUs (Intel Xeon).", "rev-vdW-DF2 search for a saddle and its ends in our DFT code, with the learned potential PET-MAD choosing the steps, 2 runs (72 atoms): 536 to 925 s each on 16 vCPUs (AMD EPYC).", "rev-vdW-DF2 relaxation of a slab in our DFT code (64 atoms): 22 s on 16 vCPUs (AMD EPYC).", "rev-vdW-DF2 single point on a slab in our DFT code, with a search for lower electronic states, 3 runs (64 to 72 atoms): 15 to 615 s each on 16 vCPUs (AMD EPYC, Intel Xeon).", "r²SCAN+rVV10 single point on a slab in our DFT code, with a search for lower electronic states, 2 runs (64 to 72 atoms): 91 to 202 s each on 16 vCPUs (AMD EPYC, Intel Xeon).", "optB88-vdW single point on a slab in our DFT code, with a search for lower electronic states, 2 runs (64 to 72 atoms): 29 to 77 s each on 16 vCPUs (AMD EPYC).", "RPBE single point on a slab in our DFT code, with a search for lower electronic states, 2 runs (64 to 72 atoms): 24 to 30 s each on 16 vCPUs (AMD EPYC).", "searches for saddles and their ends with a learned potential, and not DFT (72 atoms): 10 s on one shared H100.", "rev-vdW-DF2 force constants of an adsorbate by finite differences in our DFT code, 2 runs (72 atoms): 272 to 342 s each on 16 vCPUs (AMD EPYC)."]}